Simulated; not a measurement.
{"formula": "CoSiO3", "space_group": "Pbca", "property": "band gap", "method": {"name": "HSE06, without phonons or spin–orbit coupling", "program": "dft", "known_error": "In our tests on 44 magnetic insulators of 3d metals, HSE06 missed the measured gap, mostly an edge of absorption, by 0.7 eV on average, and was usually too wide."}, "notes": ["Excitations within a partly filled d shell can absorb light far below this gap.", "Coordinates of k are in the reciprocal axes of the conventional cell.", "The remaining notes are on the crystal's structure and ground state.", "The measured crystal that matches it was made under high pressure, and may be only metastable at normal pressure.", "r²SCAN+U can choose the wrong magnetic order, or give one to a crystal that really has none."], "structure": {"cell": {"a": 5.207, "b": 18.344, "c": 8.915}, "sites": [["Co", "8c", 0.13, 0.1238, 0.1546], ["Co", "8c", 0.1393, 0.1233, 0.5122], ["Si", "8c", 0.0513, 0.728, 0.6596], ["Si", "8c", 0.2063, 0.0273, 0.8357], ["O", "8c", 0.0368, 0.684, 0.1619], ["O", "8c", 0.0555, 0.6909, 0.4971], ["O", "8c", 0.0955, 0.5525, 0.6981], ["O", "8c", 0.1758, 0.1965, 0.7304], ["O", "8c", 0.1902, 0.5679, 0.9827], ["O", "8c", 0.2071, 0.5613, 0.3401]], "relaxed_in": "r²SCAN+U (U = 2.3 eV on Co)", "starting_structure": "a measured one from the Crystallography Open Database"}, "values": {"band_gap_eV": 4.28, "gap_type": "direct", "valence_top_at": "zone-boundary point k = (0, 0, 0.5)", "conduction_bottom_at": "zone-boundary point k = (0, 0, 0.5)", "least_direct_gap_eV": 4.28, "sizes_of_the_largest_moments_within_atomic_spheres_μB": {"Co": 2.64}}, "ground_state": {"method": "r²SCAN+U", "program": "dft", "energy_above_hull_meV_per_atom": 6, "band_gap_eV": 3.27, "magnetic_order": "antiferromagnetic"}, "notes_on_the_results": {"notes": ["The valence bands are as high at Γ, to within 0.01 eV."]}, "run_times": {"this_property": ["HSE06 single point with band energies (80 atoms, 6 k-points, bands at 3 k-points, spin-polarised): 3.3 min on 32 vCPUs (AMD EPYC)."]}}